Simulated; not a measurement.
{"formula": "CdCrO4", "space_group": "Cmcm", "property": "spin–orbit splittings at the band edges", "method": {"name": "r²SCAN with spin–orbit coupling", "program": "dft", "known_error": "In our tests on 11 semiconductors with no atom heavier than tellurium, r²SCAN's split-off energies were typically 5% under the measured ones (in Carrier and Wei, arXiv:cond-mat/0403409), while its gaps are usually too narrow, and its spin splittings have had only one test against measurement (Sakano et al., arXiv:1205.3005)."}, "notes": ["The bands, and so the gap, were made self-consistent with spin–orbit coupling, with no atom moved.", "The crystal has an inversion, which with time reversal keeps every level twofold, so no band's spins are split.", "Coordinates of k are in the reciprocal axes of the conventional cell.", "The remaining notes are on the crystal's structure and ground state.", "The gap in r²SCAN is typically 20 to 30% too narrow, by our tests."], "values": {"r²SCAN_gap_without_the_coupling_eV": 2.45, "r²SCAN_gap_with_the_coupling_eV": 2.45, "valence_top_at": "zone-boundary point k = (0, 1, 0)", "conduction_bottom_at": "zone-boundary point k = (0, 1, 0)", "valence_spin_splitting_meV": 0, "valence_spin_splitting_coefficient_α_eV_Å": 0, "conduction_spin_splitting_meV": 0, "conduction_spin_splitting_coefficient_α_eV_Å": 0}, "structure": {"cell": {"a": 5.678, "b": 8.697, "c": 6.963}, "sites": [["Cd", "4a", 0, 0, 0], ["Cr", "4c", 0, 0.361, 0.25], ["O", "8f", 0, 0.2555, 0.0596], ["O", "8g", 0.2424, 0.4709, 0.25]], "relaxed_in": "r²SCAN", "starting_structure": "a calculated one from the Materials Project"}, "ground_state": {"method": "r²SCAN", "program": "dft", "energy_above_hull_meV_per_atom": 0, "magnetic_order": "none"}, "notes_on_the_results": {"notes": ["Without the coupling, neither edge is a threefold level that lies clear of the other bands, so no split-off energy is given."]}, "run_times": {"this_property": ["r²SCAN+SOC single point with band energies (12 atoms, 48 k-points, with a search for the band edges over many further k-points): 7 s on 16 vCPUs (AMD EPYC)."]}}